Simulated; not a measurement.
{"material": "amorphous SiO₂/largely crystalline HfO₂ with an oxide layer of 50% V and 50% Zr", "family": "dipole layers between amorphous silica and largely crystalline hafnia", "design": {"dopant": "V", "codopant": "Zr", "share": 50}, "added_cations_1e14_per_cm2": {"V": 3.63, "Zr": 3.63}, "method": "Learned potentials made this structure. NEP89 quenched the two films, and PET-MAD relaxed them, and then, with every mass set to 25 u, melted the middle of the stack at 5000 K, held it at 3200 K for 4.5 ps, cooled it to 1400 K in 9 ps and then to 100 K, and relaxed it. r²SCAN at 500 eV (PAW, Γ point, dipole correction) then relaxed it for up to 12 steps, towards 0.12 eV/Å. Atoms tagged 0 stayed where the potentials put them, and those tagged 2 moved as one body. The undoped stacks' and crystalline oxides' values were calculated beforehand in the DFT code, with the same PAW files. A threshold shift is the vacuum step of a blank, which is the same stack with a layer of HfO₂, less this stack's.", "check_against_measurements": "This method missed its check: for six elements, differences between mean shifts were 0.32 V off, where 0.25 was allowed and predicting no change gives 0.44. That supports a large change's direction, and not its size. The other quantities are unchecked. No measured shift was compared for V. No measured shift was compared for Zr.", "limits": "There is no silicon channel, gate metal or fixed charge, and the layer was put at the interface by hand. The potentials have no explicit long-range electrostatics. PET-MAD's energies favour large dipoles more than r²SCAN's do, so it probably exaggerates differences between layers. The slab's free faces can set its gap. The melt's height is fixed by an assumed volume for each oxide, which the added thickness mostly repeats.", "note": "This is one small glass. Its step scatters from glass to glass by 0.6 to 1.2 V, depending on the layer, so only the mean of many is a prediction. A state's shares are as the DFT code divides it among the atoms, and another division would give other shares.", "zero_of_the_shifts": "The blank only adds HfO₂ to HfO₂, which should shift nothing, yet its vacuum step lies 0.26 ± 0.05 V from that of the stack with no layer, for an unknown cause. So the zero of these shifts is unsure by about that much, and those from the blank were mostly more negative than the measured ones. This layer's mean shift is negative from the blank and positive from the stack with no layer, so the calculation doesn't show which way it moves a threshold.", "threshold_shift_of_all_cells_V": {"mean": -0.211, "standard_error": 0.069, "cells": 127, "mean_from_the_stack_with_no_layer": 0.052}, "r2SCAN": {"vacuum_step_hafnia_less_silica_eV": -2.149, "slab_gap_eV": 2.378, "highest_filled_state_shares": {"O": 0.95, "Si": 0.02, "Hf": 0.0, "V": 0.0, "Zr": 0.02}, "lowest_empty_state_shares": {"O": 0.25, "Si": 0.0, "Hf": 0.02, "V": 0.71, "Zr": 0.02}, "threshold_shift_V": 0.761, "largest_force_left_eV_per_angstrom": 0.072, "dopants": {"V": {"effective_coordination_number": 3.7, "oxygen_bond_angstrom": 1.719, "share_of_its_oxygens_on_Si": 0.0, "share_of_its_oxygens_on_Hf": 0.53}, "Zr": {"effective_coordination_number": 4.62, "oxygen_bond_angstrom": 2.046, "share_of_its_oxygens_on_Si": 0.37, "share_of_its_oxygens_on_Hf": 0.32}}, "Si_O_Si_bridges": 44, "oxygens_on_one_Si": 8, "O_O_bonds": 0}, "structure_from_the_learned_potentials": {"cell_angstrom": [10.5, 10.5, 30.0], "elements": "O O O Si O O Si Si O O O O O O Si O O Si Si O O O Si O O Si Si Si Si O O O Si Si O O O O O O O O O Si O Si O O O O O O Si Si Si O Si O Si O Si O O Si O Si Si O O O O O O O Hf O O O Hf O O O Hf O O O O Hf Hf Hf O Hf Hf Hf O Hf Hf O Hf O Hf Hf O O O Hf Hf O O O O O Hf O O O Hf O O O Hf Hf O Hf O Hf Hf O O O O O O O O O Hf O O O O O O O V O O O O O Zr O O Zr O O V O O V O O O O O O O Zr Zr V", "tags": "00101011101100111000011000001111010101111000110011001100011111110000110021212221121112122211212111211121221221111212221222212111111222112222121211111111111111111111111111", "positions_angstrom": [[1.993, 1.491, 9.064], [4.124, 2.274, 7.667], [1.862, 6.972, 11.948], [9.264, 4.665, 6.143], [2.223, 9.516, 12.43], [5.684, 2.677, 5.636], [4.811, 9.472, 9.637], [3.719, 3.904, 11.369], [7.959, 0.643, 10.57], [8.797, 4.752, 7.697], [8.641, 8.7, 10.041], [0.793, 5.752, 9.804], [2.145, 7.383, 8.127], [10.11, 0.345, 8.819], [6.486, 5.15, 10.93], [2.993, 10.058, 15.019], [3.76, 3.253, 9.902], [0.971, 0.713, 8.056], [4.201, 2.12, 6.061], [4.209, 0.537, 5.699], [8.827, 8.846, 6.152], [1.726, 1.286, 13.553], [8.701, 10.229, 9.418], [0.707, 1.694, 6.774], [6.186, 9.282, 6.132], [2.077, 8.446, 6.894], [9.853, 7.606, 6.462], [4.667, 9.713, 6.52], [2.555, 2.685, 13.752], [6.91, 9.115, 11.895], [7.449, 4.332, 11.936], [6.635, 4.621, 9.383], [0.854, 7.152, 9.092], [8.993, 3.9, 11.627], [7.365, 2.613, 7.766], [4.95, 4.974, 11.42], [4.688, 10.034, 8.108], [5.324, 0.212, 10.567], [10.392, 6.147, 14.725], [0.952, 8.413, 10.151], [3.278, 2.654, 15.211], [10.065, 7.369, 8.088], [2.804, 2.816, 5.488], [7.881, 3.848, 8.684], [5.987, 8.348, 9.561], [6.661, 0.195, 11.522], [1.689, 9.894, 7.499], [1.978, 3.761, 7.765], [10.14, 5.139, 11.945], [7.145, 6.62, 11.035], [3.549, 8.567, 6.219], [7.71, 10.076, 8.156], [2.176, 8.442, 11.238], [1.113, 5.617, 11.395], [2.926, 2.761, 8.634], [8.186, 3.61, 5.47], [1.425, 3.113, 6.38], [3.521, 8.746, 10.345], [1.845, 10.197, 13.858], [9.772, 1.138, 17.285], [7.207, 8.156, 10.62], [9.381, 3.016, 12.916], [6.431, 1.002, 12.882], [3.388, 10.315, 16.595], [9.304, 6.249, 5.726], [7.235, 2.443, 6.144], [7.643, 9.903, 6.545], [7.726, 0.898, 5.853], [8.899, 3.508, 10.007], [2.257, 4.527, 11.428], [0.268, 4.088, 5.809], [0.856, 7.983, 5.911], [8.29, 4.842, 24.478], [9.33, 8.27, 20.803], [1.746, 3.09, 24.102], [1.234, 6.976, 19.579], [8.288, 1.343, 24.474], [0.274, 10.091, 22.717], [9.661, 8.34, 23.003], [4.202, 1.448, 20.794], [6.43, 6.52, 18.934], [0.272, 3.092, 22.715], [5.279, 8.214, 18.549], [1.402, 2.977, 18.831], [9.424, 4.929, 20.89], [2.997, 10.097, 22.519], [1.816, 5.19, 17.622], [1.746, 10.09, 24.104], [1.747, 6.589, 24.098], [6.997, 6.59, 24.106], [9.327, 6.452, 18.794], [2.825, 3.044, 20.365], [4.413, 8.342, 23.0], [2.971, 10.179, 20.406], [3.041, 8.342, 24.47], [7.903, 10.113, 20.45], [7.961, 6.612, 20.329], [3.783, 8.274, 20.816], [6.993, 3.09, 24.103], [1.698, 1.349, 20.677], [8.038, 3.101, 20.4], [0.205, 4.858, 19.246], [0.598, 1.341, 24.53], [1.32, 9.742, 19.356], [3.041, 4.84, 24.468], [9.66, 1.34, 23.003], [0.186, 1.281, 19.289], [5.849, 8.344, 24.53], [5.522, 3.089, 22.712], [4.609, 10.09, 19.195], [9.415, 1.37, 20.89], [9.224, 8.904, 17.035], [5.491, 1.418, 18.995], [2.999, 6.592, 22.514], [6.753, 8.528, 20.168], [5.525, 6.592, 22.716], [4.408, 1.34, 23.003], [0.6, 4.843, 24.528], [6.078, 3.02, 14.886], [8.248, 10.091, 22.519], [6.996, 10.091, 24.102], [9.658, 4.841, 23.003], [8.291, 8.34, 24.476], [5.545, 4.727, 18.996], [0.6, 8.338, 24.529], [2.892, 6.438, 20.45], [10.394, 8.316, 18.838], [6.702, 3.069, 18.784], [6.044, 6.232, 14.657], [1.661, 4.733, 20.651], [6.914, 4.799, 20.593], [8.247, 6.591, 22.52], [0.275, 6.59, 22.708], [5.848, 4.84, 24.527], [6.817, 1.336, 20.613], [0.463, 3.248, 16.092], [4.412, 4.84, 22.998], [5.847, 1.34, 24.529], [2.994, 3.086, 22.515], [3.039, 1.342, 24.478], [4.213, 4.805, 20.728], [8.244, 3.094, 22.518], [3.897, 6.582, 18.597], [5.527, 10.092, 22.71], [8.528, 0.045, 17.218], [5.727, 9.258, 14.491], [4.084, 3.042, 18.678], [9.516, 3.162, 19.059], [5.767, 4.782, 16.936], [9.364, 10.116, 19.101], [2.198, 2.987, 16.865], [8.134, 8.036, 14.765], [8.163, 4.578, 15.483], [10.184, 4.165, 14.453], [4.86, 0.606, 16.611], [0.515, 9.43, 14.383], [6.505, 4.622, 15.421], [1.526, 3.912, 13.762], [0.948, 7.741, 17.008], [2.485, 6.798, 17.187], [3.727, 2.853, 12.608], [3.512, 8.813, 17.315], [3.101, 6.528, 15.776], [6.268, 8.134, 16.827], [2.356, 0.907, 17.291], [7.708, 0.494, 15.752], [7.113, 0.2, 18.346], [10.106, 7.954, 15.318], [6.013, 0.985, 14.837], [6.48, 7.912, 15.125]]}, "structure_after_r2SCAN": {"cell_angstrom": [10.5, 10.5, 30.0], "elements": "O O O Si O O Si Si O O O O O O Si O O Si Si O O O Si O O Si Si Si Si O O O Si Si O O O O O O O O O Si O Si O O O O O O Si Si Si O Si O Si O Si O O Si O Si Si O O O O O O O Hf O O O Hf O O O Hf O O O O Hf Hf Hf O Hf Hf Hf O Hf Hf O Hf O Hf Hf O O O Hf Hf O O O O O Hf O O O Hf O O O Hf Hf O Hf O Hf Hf O O O O O O O O O Hf O O O O O O O V O O O O O Zr O O Zr O O V O O V O O O O O O O Zr Zr V", "tags": "00101011101100111000011000001111010101111000110011001100011111110000110021212221121112122211212111211121221221111212221222212111111222112222121211111111111111111111111111", "positions_angstrom": [[1.993, 1.491, 9.064], [4.124, 2.274, 7.667], [1.879, 6.943, 11.941], [9.264, 4.665, 6.143], [2.374, 9.46, 12.37], [5.684, 2.677, 5.636], [4.838, 9.405, 9.599], [3.774, 3.891, 11.345], [7.964, 0.627, 10.553], [8.797, 4.752, 7.697], [8.677, 8.687, 10.023], [0.811, 5.745, 9.798], [2.145, 7.383, 8.127], [10.11, 0.345, 8.819], [6.542, 5.127, 10.961], [3.078, 9.991, 14.935], [3.788, 3.277, 9.871], [0.971, 0.713, 8.056], [4.201, 2.12, 6.061], [4.209, 0.537, 5.699], [8.827, 8.846, 6.152], [1.783, 1.199, 13.457], [8.712, 10.218, 9.402], [0.707, 1.694, 6.774], [6.186, 9.282, 6.132], [2.077, 8.446, 6.894], [9.853, 7.606, 6.462], [4.667, 9.713, 6.52], [2.653, 2.563, 13.672], [6.936, 9.082, 11.855], [7.523, 4.302, 11.949], [6.658, 4.618, 9.41], [0.854, 7.152, 9.092], [9.046, 3.834, 11.584], [7.365, 2.613, 7.766], [5.011, 4.944, 11.457], [4.688, 10.034, 8.108], [5.317, 0.142, 10.546], [10.485, 6.019, 14.59], [0.974, 8.401, 10.159], [3.419, 2.423, 15.108], [10.065, 7.369, 8.088], [2.804, 2.816, 5.488], [7.881, 3.848, 8.684], [6.034, 8.3, 9.521], [6.667, 0.148, 11.465], [1.689, 9.894, 7.499], [1.978, 3.761, 7.765], [10.199, 5.057, 11.93], [7.201, 6.598, 11.052], [3.549, 8.567, 6.219], [7.71, 10.076, 8.156], [2.238, 8.382, 11.196], [1.153, 5.584, 11.376], [2.926, 2.761, 8.634], [8.186, 3.61, 5.47], [1.425, 3.113, 6.38], [3.569, 8.626, 10.28], [1.928, 10.119, 13.774], [9.846, 0.956, 17.047], [7.248, 8.12, 10.588], [9.467, 2.901, 12.829], [6.415, 0.97, 12.81], [3.437, 10.185, 16.523], [9.304, 6.249, 5.726], [7.235, 2.443, 6.144], [7.643, 9.903, 6.545], [7.726, 0.898, 5.853], [8.918, 3.47, 9.975], [2.316, 4.52, 11.429], [0.268, 4.088, 5.809], [0.856, 7.983, 5.911], [8.312, 4.666, 24.24], [9.379, 8.086, 20.571], [1.768, 2.913, 23.864], [1.276, 6.794, 19.335], [8.31, 1.167, 24.236], [0.296, 9.915, 22.479], [9.683, 8.164, 22.765], [4.233, 1.3, 20.543], [6.483, 6.348, 18.726], [0.294, 2.916, 22.477], [5.342, 8.033, 18.366], [1.42, 2.827, 18.635], [9.463, 4.761, 20.651], [3.019, 9.921, 22.281], [1.917, 5.035, 17.415], [1.768, 9.914, 23.866], [1.769, 6.413, 23.86], [7.019, 6.414, 23.868], [9.365, 6.276, 18.553], [2.853, 2.878, 20.141], [4.435, 8.166, 22.762], [3.022, 10.004, 20.166], [3.063, 8.166, 24.232], [7.944, 9.962, 20.208], [8.016, 6.433, 20.099], [3.823, 8.092, 20.588], [7.015, 2.914, 23.865], [1.739, 1.169, 20.44], [8.057, 2.906, 20.158], [0.233, 4.682, 19.015], [0.62, 1.165, 24.292], [1.365, 9.529, 19.166], [3.063, 4.664, 24.23], [9.682, 1.164, 22.765], [0.24, 1.101, 19.056], [5.871, 8.168, 24.292], [5.544, 2.913, 22.474], [4.715, 9.905, 19.041], [9.453, 1.19, 20.657], [9.25, 8.736, 16.815], [5.504, 1.25, 18.721], [3.021, 6.416, 22.276], [6.818, 8.352, 19.951], [5.547, 6.416, 22.478], [4.43, 1.164, 22.765], [0.622, 4.667, 24.29], [6.16, 2.938, 14.736], [8.27, 9.915, 22.281], [7.018, 9.914, 23.864], [9.68, 4.665, 22.765], [8.313, 8.164, 24.238], [5.583, 4.566, 18.792], [0.622, 8.162, 24.291], [2.923, 6.262, 20.218], [10.432, 8.138, 18.616], [6.713, 2.896, 18.553], [6.111, 6.124, 14.466], [1.692, 4.566, 20.425], [6.955, 4.618, 20.369], [8.269, 6.414, 22.282], [0.297, 6.414, 22.47], [5.87, 4.664, 24.289], [6.848, 1.16, 20.379], [0.527, 3.122, 16.006], [4.434, 4.664, 22.76], [5.869, 1.164, 24.291], [3.016, 2.91, 22.277], [3.061, 1.166, 24.24], [4.244, 4.634, 20.513], [8.266, 2.918, 22.28], [3.957, 6.403, 18.384], [5.549, 9.916, 22.472], [8.58, -0.112, 16.987], [5.738, 9.158, 14.355], [4.087, 2.921, 18.426], [9.538, 2.981, 18.828], [5.835, 4.68, 16.741], [9.426, 9.948, 18.87], [2.292, 2.886, 16.73], [8.183, 7.953, 14.539], [8.256, 4.485, 15.366], [10.272, 4.039, 14.362], [4.915, 0.486, 16.588], [0.597, 9.348, 14.27], [6.601, 4.536, 15.247], [1.653, 3.809, 13.753], [1.001, 7.597, 16.797], [2.542, 6.668, 16.986], [3.796, 2.775, 12.524], [3.558, 8.661, 17.185], [3.168, 6.432, 15.571], [6.345, 8.007, 16.644], [2.421, 0.76, 17.254], [7.708, 0.372, 15.565], [7.198, 0.062, 18.135], [10.15, 7.834, 15.108], [5.981, 0.914, 14.726], [6.534, 7.814, 14.933]]}, "run_times": ["melt and quench of 2 cells with the learned potential PET-MAD, 64 runs (170 atoms): 2,926 to 6,431 s each on 4 vCPUs (AMD EPYC, Intel Xeon).", "r²SCAN relaxation, 128 runs (170 atoms): 110 to 1,240 s each on 16 vCPUs (AMD EPYC, Intel Xeon).", "HSE06 single point, 3 runs (170 atoms): 637 to 2,384 s each on 16 vCPUs (AMD EPYC, Intel Xeon)."]}